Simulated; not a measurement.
{"material": "amorphous SiO₂/largely crystalline HfO₂ with an oxide layer of 75% Ga and 25% Be", "family": "dipole layers between amorphous silica and largely crystalline hafnia", "design": {"dopant": "Be", "codopant": "Ga", "share": 75}, "added_cations_1e14_per_cm2": {"Be": 1.81, "Ga": 5.44}, "method": "Learned potentials made this structure. NEP89 quenched the two films, and PET-MAD relaxed them, and then, with every mass set to 25 u, melted the middle of the stack at 5000 K, held it at 3200 K for 4.5 ps, cooled it to 1400 K in 9 ps and then to 100 K, and relaxed it. r²SCAN at 500 eV (PAW, Γ point, dipole correction) then relaxed it for up to 12 steps, towards 0.12 eV/Å. Atoms tagged 0 stayed where the potentials put them, and those tagged 2 moved as one body. The undoped stacks' and crystalline oxides' values were calculated beforehand in the DFT code, with the same PAW files. A threshold shift is the vacuum step of a blank, which is the same stack with a layer of HfO₂, less this stack's.", "check_against_measurements": "This method missed its check: for six elements, differences between mean shifts were 0.32 V off, where 0.25 was allowed and predicting no change gives 0.44. That supports a large change's direction, and not its size. The other quantities are unchecked. No measured shift was compared for Be. No measured shift was compared for Ga.", "limits": "There is no silicon channel, gate metal or fixed charge, and the layer was put at the interface by hand. The potentials have no explicit long-range electrostatics. PET-MAD's energies favour large dipoles more than r²SCAN's do, so it probably exaggerates differences between layers. The slab's free faces can set its gap. The melt's height is fixed by an assumed volume for each oxide, which the added thickness mostly repeats.", "note": "This is one small glass. Its step scatters from glass to glass by 0.6 to 1.2 V, depending on the layer, so only the mean of many is a prediction. A state's shares are as the DFT code divides it among the atoms, and another division would give other shares.", "zero_of_the_shifts": "The blank only adds HfO₂ to HfO₂, which should shift nothing, yet its vacuum step lies 0.26 ± 0.05 V from that of the stack with no layer, for an unknown cause. So the zero of these shifts is unsure by about that much, and those from the blank were mostly more negative than the measured ones.", "threshold_shift_of_all_cells_V": {"mean": 0.163, "standard_error": 0.08, "cells": 128, "mean_from_the_stack_with_no_layer": 0.428}, "r2SCAN": {"vacuum_step_hafnia_less_silica_eV": 0.124, "slab_gap_eV": 2.43, "highest_filled_state_shares": {"O": 0.95, "Si": 0.0, "Hf": 0.03, "Be": 0.0, "Ga": 0.02}, "lowest_empty_state_shares": {"O": 0.48, "Si": 0.51, "Hf": 0.0, "Be": 0.0, "Ga": 0.01}, "threshold_shift_V": -1.764, "largest_force_left_eV_per_angstrom": 0.109, "dopants": {"Be": {"effective_coordination_number": 3.32, "oxygen_bond_angstrom": 1.584, "share_of_its_oxygens_on_Si": 0.5, "share_of_its_oxygens_on_Hf": 0.67}, "Ga": {"effective_coordination_number": 3.73, "oxygen_bond_angstrom": 1.832, "share_of_its_oxygens_on_Si": 0.58, "share_of_its_oxygens_on_Hf": 0.42}}, "Si_O_Si_bridges": 41, "oxygens_on_one_Si": 13, "O_O_bonds": 0}, "HSE06_on_that_structure": {"vacuum_step_hafnia_less_silica_eV": 0.077, "slab_gap_eV": 3.488}, "structure_from_the_learned_potentials": {"cell_angstrom": [10.5, 10.5, 28.0], "elements": "O O Si O Si O Si O O O O Si O Si O O Si O O O O O O Si O O O O Si O O O Si Si Si O O Si O O Si O Si O O Si Si O O Si O Si Si O Si Si O O O O O O O O O O O Si O O Si Si O O Hf Hf O O O Hf Hf O O O O Hf Hf O Hf O Hf Hf O O O O O O O Hf Hf O O O O O O O O O Hf Hf O O O Hf Hf O O Hf O Hf O O O O Hf O Hf Hf O Hf Hf O O O O O Hf O Hf O O O O O O O Be O Be Ga Ga O Ga O Ga O Ga O O Ga O", "tags": "0000110011101101010100000011000010000101101100111010111101000110010010101112212211121221222121112122111121111221121212222122211122211222121212211111111111111111111", "positions_angstrom": [[2.664, 7.051, 7.302], [5.564, 3.476, 7.774], [6.219, 0.589, 6.804], [2.446, 10.055, 8.714], [5.599, 2.72, 11.253], [10.362, 9.219, 13.81], [6.163, 3.412, 6.273], [1.375, 8.033, 5.269], [1.246, 1.233, 12.534], [6.84, 7.022, 9.972], [9.704, 8.116, 11.563], [8.824, 4.387, 7.091], [2.164, 5.379, 13.833], [4.66, 1.305, 13.644], [7.292, 1.156, 7.916], [0.906, 6.053, 11.449], [5.41, 6.345, 5.78], [4.259, 7.355, 9.505], [6.736, 7.254, 5.47], [0.14, 10.471, 9.865], [0.376, 8.959, 7.521], [8.032, 5.595, 7.771], [9.531, 3.603, 8.331], [0.558, 3.048, 8.353], [3.46, 4.846, 8.352], [6.916, 9.828, 6.069], [4.588, 1.798, 12.105], [6.562, 1.631, 10.405], [0.179, 8.973, 5.922], [4.008, 6.889, 5.086], [3.392, 2.081, 8.374], [5.607, 4.732, 5.456], [0.759, 5.6, 13.027], [7.649, 8.38, 6.261], [3.836, 6.4, 8.229], [9.908, 4.815, 5.951], [5.872, 1.86, 5.807], [9.471, 8.045, 13.182], [5.21, 6.528, 7.378], [1.174, 8.033, 9.788], [9.688, 3.356, 14.136], [7.77, 8.082, 7.871], [5.569, 8.015, 10.25], [9.478, 6.623, 9.534], [9.162, 8.438, 5.623], [3.307, 0.58, 7.751], [8.035, 6.813, 8.85], [5.78, 2.126, 14.509], [10.19, 6.635, 13.683], [0.934, 4.253, 5.845], [10.431, 4.194, 12.982], [4.21, 3.451, 8.637], [6.691, 0.516, 9.328], [4.926, 10.24, 13.673], [0.973, 9.408, 8.969], [4.56, 8.671, 13.297], [0.987, 2.714, 5.223], [4.714, 3.505, 10.175], [1.383, 4.032, 7.374], [1.86, 5.415, 5.212], [4.829, 0.07, 7.5], [1.021, 2.82, 9.875], [6.203, 9.552, 9.632], [2.594, 0.757, 6.296], [7.766, 3.491, 6.292], [6.538, 3.609, 12.17], [0.278, 0.039, 5.416], [2.464, 6.873, 5.682], [5.101, 8.409, 11.725], [0.528, 1.597, 7.605], [0.078, 7.178, 10.616], [1.073, 1.298, 6.075], [2.254, 3.57, 18.915], [2.964, 8.539, 13.443], [8.553, 5.2, 18.795], [2.442, 8.71, 22.494], [0.971, 8.713, 21.1], [1.426, 10.475, 15.46], [8.942, 8.722, 20.893], [2.443, 1.708, 22.493], [8.669, 8.691, 18.736], [7.546, 10.436, 19.156], [5.389, 7.721, 14.279], [1.296, 10.462, 22.914], [0.4, 2.858, 15.132], [2.442, 5.206, 22.491], [10.359, 3.46, 21.378], [10.08, 3.536, 19.187], [7.696, 5.212, 22.478], [3.74, 6.959, 22.864], [5.105, 6.961, 21.388], [3.338, 1.786, 18.876], [3.739, 10.46, 22.869], [4.84, 3.465, 19.219], [10.071, 10.438, 19.239], [4.814, 8.872, 17.289], [8.942, 1.711, 20.896], [2.117, 1.966, 17.051], [0.974, 5.209, 21.095], [5.103, 10.461, 21.39], [3.474, 5.26, 18.488], [4.355, 3.951, 16.679], [4.811, 10.458, 19.317], [2.267, 6.813, 18.955], [3.688, 8.715, 20.908], [7.562, 3.387, 19.111], [10.01, 6.926, 19.191], [7.254, 1.623, 17.258], [10.099, 1.687, 17.371], [6.218, 8.712, 21.094], [5.106, 3.46, 21.387], [0.683, 3.486, 17.476], [7.313, 6.638, 15.582], [6.22, 1.709, 21.101], [9.658, 5.183, 17.069], [10.361, 6.961, 21.376], [3.5, 8.638, 18.8], [8.993, 6.964, 22.846], [6.55, 10.459, 22.912], [7.695, 8.712, 22.479], [8.946, 5.213, 20.893], [6.078, 7.161, 17.147], [1.295, 3.461, 22.914], [8.991, 10.464, 22.856], [3.692, 1.708, 20.907], [2.27, 0.136, 18.986], [0.842, 10.454, 17.519], [1.996, 8.756, 17.519], [7.697, 1.71, 22.484], [10.357, 10.464, 21.381], [3.74, 3.456, 22.863], [6.108, 10.422, 17.733], [8.702, 1.649, 18.818], [6.22, 5.212, 21.093], [6.551, 3.464, 22.909], [1.298, 6.958, 22.909], [4.828, 6.89, 19.121], [8.99, 3.462, 22.849], [0.809, 7.082, 17.52], [3.692, 5.207, 20.907], [6.102, 3.238, 17.649], [0.974, 1.712, 21.099], [6.552, 6.963, 22.907], [7.495, 6.955, 18.727], [3.256, 1.793, 14.396], [4.691, 1.462, 17.27], [8.83, 2.14, 13.491], [7.022, 4.952, 17.206], [6.918, 7.478, 14.341], [7.285, 8.891, 17.155], [8.087, 5.324, 15.954], [1.297, 1.383, 14.304], [0.742, 1.34, 10.879], [8.362, 4.148, 14.837], [2.78, 6.063, 15.428], [1.462, 7.353, 15.568], [1.49, 8.85, 14.496], [1.842, 5.177, 16.961], [3.625, 2.436, 16.057], [4.131, 6.379, 16.681], [10.05, 8.766, 17.267], [7.215, 2.962, 13.743], [7.912, 8.091, 13.421]]}, "structure_after_r2SCAN": {"cell_angstrom": [10.5, 10.5, 28.0], "elements": "O O Si O Si O Si O O O O Si O Si O O Si O O O O O O Si O O O O Si O O O Si Si Si O O Si O O Si O Si O O Si Si O O Si O Si Si O Si Si O O O O O O O O O O O Si O O Si Si O O Hf Hf O O O Hf Hf O O O O Hf Hf O Hf O Hf Hf O O O O O O O Hf Hf O O O O O O O O O Hf Hf O O O Hf Hf O O Hf O Hf O O O O Hf O Hf Hf O Hf Hf O O O O O Hf O Hf O O O O O O O Be O Be Ga Ga O Ga O Ga O Ga O O Ga O", "tags": "0000110011101101010100000011000010000101101100111010111101000110010010101112212211121221222121112122111121111221121212222122211122211222121212211111111111111111111", "positions_angstrom": [[2.664, 7.051, 7.302], [5.564, 3.476, 7.774], [6.219, 0.589, 6.804], [2.446, 10.055, 8.714], [5.587, 2.681, 11.23], [10.528, 9.053, 13.598], [6.163, 3.412, 6.273], [1.375, 8.033, 5.269], [1.304, 1.073, 12.417], [6.899, 6.983, 9.967], [9.666, 8.001, 11.421], [8.824, 4.387, 7.091], [2.129, 5.201, 13.631], [4.663, 1.187, 13.565], [7.292, 1.156, 7.916], [0.914, 5.933, 11.276], [5.41, 6.345, 5.78], [4.297, 7.333, 9.512], [6.736, 7.254, 5.47], [0.086, 10.45, 9.807], [0.376, 8.959, 7.521], [8.032, 5.595, 7.771], [9.531, 3.603, 8.331], [0.558, 3.048, 8.353], [3.46, 4.846, 8.352], [6.916, 9.828, 6.069], [4.613, 1.67, 12.022], [6.586, 1.631, 10.371], [0.179, 8.973, 5.922], [4.008, 6.889, 5.086], [3.392, 2.081, 8.374], [5.607, 4.732, 5.456], [0.731, 5.428, 12.836], [7.649, 8.38, 6.261], [3.836, 6.4, 8.229], [9.908, 4.815, 5.951], [5.872, 1.86, 5.807], [9.527, 7.934, 13.049], [5.21, 6.528, 7.378], [1.234, 8.031, 9.771], [9.69, 3.156, 13.921], [7.77, 8.082, 7.871], [5.62, 7.959, 10.273], [9.57, 6.611, 9.366], [9.162, 8.438, 5.623], [3.307, 0.58, 7.751], [8.07, 6.809, 8.831], [5.775, 2.005, 14.43], [10.138, 6.453, 13.467], [0.934, 4.253, 5.845], [10.422, 4.012, 12.769], [4.21, 3.451, 8.637], [6.728, 0.479, 9.342], [4.933, 10.124, 13.625], [0.977, 9.401, 8.964], [4.67, 8.527, 13.35], [0.987, 2.714, 5.223], [4.697, 3.485, 10.171], [1.383, 4.032, 7.374], [1.86, 5.415, 5.212], [4.829, 0.07, 7.5], [1.023, 2.803, 9.865], [6.207, 9.528, 9.678], [2.594, 0.757, 6.296], [7.766, 3.491, 6.292], [6.498, 3.578, 12.158], [0.278, 0.039, 5.416], [2.464, 6.873, 5.682], [5.214, 8.232, 11.787], [0.528, 1.597, 7.605], [0.121, 7.115, 10.506], [1.073, 1.298, 6.075], [2.124, 3.34, 18.759], [3.093, 8.269, 13.48], [8.404, 4.988, 18.625], [2.288, 8.474, 22.312], [0.817, 8.477, 20.918], [1.453, 10.262, 15.351], [8.788, 8.485, 20.711], [2.29, 1.472, 22.311], [8.528, 8.463, 18.541], [7.411, 10.205, 18.978], [5.557, 7.684, 14.392], [1.142, 10.225, 22.732], [0.374, 2.637, 14.93], [2.289, 4.97, 22.309], [10.205, 3.223, 21.196], [9.935, 3.308, 19.004], [7.542, 4.976, 22.296], [3.587, 6.723, 22.681], [4.952, 6.725, 21.206], [3.222, 1.552, 18.712], [3.586, 10.223, 22.686], [4.718, 3.236, 19.048], [9.926, 10.21, 19.053], [4.701, 8.651, 17.115], [8.788, 1.475, 20.714], [2.0, 1.754, 16.888], [0.82, 4.973, 20.913], [4.95, 10.224, 21.208], [3.376, 5.015, 18.323], [4.223, 3.754, 16.572], [4.67, 10.23, 19.129], [2.137, 6.552, 18.753], [3.534, 8.478, 20.726], [7.42, 3.17, 18.938], [9.861, 6.694, 19.012], [7.148, 1.403, 17.083], [9.989, 1.462, 17.188], [6.064, 8.476, 20.912], [4.953, 3.224, 21.205], [0.578, 3.258, 17.332], [7.448, 6.452, 15.447], [6.066, 1.473, 20.919], [9.549, 4.978, 16.902], [10.207, 6.725, 21.194], [3.392, 8.382, 18.616], [8.839, 6.728, 22.664], [6.396, 10.222, 22.73], [7.541, 8.476, 22.297], [8.792, 4.976, 20.711], [5.983, 6.957, 16.847], [1.142, 3.225, 22.732], [8.837, 10.227, 22.674], [3.538, 1.471, 20.725], [2.127, -0.078, 18.818], [0.723, 10.218, 17.374], [1.872, 8.516, 17.362], [7.544, 1.473, 22.301], [10.204, 10.227, 21.198], [3.586, 3.22, 22.681], [5.987, 10.201, 17.556], [8.578, 1.425, 18.632], [6.066, 4.976, 20.911], [6.397, 3.228, 22.727], [1.144, 6.722, 22.727], [4.691, 6.646, 18.93], [8.837, 3.226, 22.667], [0.679, 6.839, 17.358], [3.538, 4.97, 20.725], [6.003, 3.018, 17.47], [0.82, 1.476, 20.916], [6.398, 6.726, 22.725], [7.35, 6.734, 18.488], [3.231, 1.634, 14.263], [4.582, 1.247, 17.092], [8.804, 1.975, 13.248], [6.924, 4.707, 16.976], [7.088, 7.417, 14.321], [7.177, 8.702, 16.937], [8.135, 5.104, 15.828], [1.283, 1.149, 14.189], [0.709, 1.308, 10.824], [8.406, 3.949, 14.679], [2.675, 5.816, 15.272], [1.352, 7.102, 15.408], [1.569, 8.632, 14.436], [1.733, 4.921, 16.76], [3.502, 2.25, 15.939], [4.04, 6.174, 16.458], [9.931, 8.532, 17.089], [7.215, 2.82, 13.659], [7.994, 8.107, 13.379]]}, "run_times": ["melt and quench of 2 cells with the learned potential PET-MAD, 64 runs (163 atoms): 2,956 to 6,486 s each on 4 vCPUs (AMD EPYC).", "r²SCAN relaxation, 128 runs (163 atoms): 114 to 1,093 s each on 16 vCPUs (AMD EPYC, Intel Xeon).", "HSE06 single point, 4 runs (163 atoms): 380 to 1,127 s each on 16 vCPUs (AMD EPYC, Intel Xeon)."]}